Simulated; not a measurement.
{"formula": "TlBe2MoF8", "space_group": "R-3", "property": "magnetic ground state among collinear orders", "method": {"name": "r²SCAN+U (U = 2.7 eV on Mo)", "program": "dft", "known_error": "On oxides and halides with a U in our tests, it told rightly whether a magnet has a net moment or is an antiferromagnet in 158 of 184, missed measured ordered moments by 0.3 μB on average, and gave an order to 10 of 11 that really have none. Its competing phases and elements may have used any of our builds. Put on one zero, their energies agreed within 0.13 meV per atom in nine of ten, but about one magnetic run in fifty ended in another state."}, "notes": ["The moments are spins alone, and a site's is that within a sphere whose radius is about 0.4 of its atom's shortest bond. That holds only a third to three quarters of a 4d or 5d ion's spin.", "The values with spin–orbit coupling rest on a further run, with no atom moved and the spins started along c. All the others leave it out.", "The gap in r²SCAN+U may be too narrow, but a U on Mo or W can also open a gap in a crystal that is really a metal."], "caution": "Some of these results are doubtful; see the notes after them.", "structure": {"cell": {"a": 4.872, "c": 24.49}, "sites": [["Tl", "3a", 0, 0, 0], ["Be", "6c", 0, 0, 0.2414], ["Mo", "3b", 0, 0, 0.5], ["F", "6c", 0, 0, 0.302], ["F", "18f", 0.0255, 0.3762, 0.884]], "relaxed_in": "r²SCAN+U (U = 2.7 eV on Mo)", "starting_structure": "a calculated one from the Alexandria database"}, "values": {"magnetic_order": "ferromagnetic", "kind_of_order_is_decided_in_this_method": false, "net_moment_μB_per_formula_unit": 3.0, "magnetisation_T": 0.21, "site_moments_μB": {"Mo": 1.78}, "with_spin_orbit": {"sizes_of_spin_moments_μB": {"Mo": 1.78}, "net_spin_moment_μB_per_formula_unit": 3.0}, "without_it_on_the_same_k_points": {"sizes_of_spin_moments_μB": {"Mo": 1.78}, "net_spin_moment_μB_per_formula_unit": 3.0}}, "ground_state": {"method": "r²SCAN+U", "program": "dft", "energy_above_hull_meV_per_atom": 7}, "notes_on_the_results": {"notes": ["The lowest orders that were compared lie within 1 meV per magnetic atom of each other, so in this method the crystal would order only below about 10 K, if at all, unless other pairs of spins couple more strongly.", "The magnetic order is undecided, since the lowest states are too close to rank with confidence. One of them has opposed spins and no net moment, and the values are for another.", "This is the lowest state found from five collinear starts. With the full k-points, and relaxed only where that promised a gain, the best other state, in which the share of Mo–Mo pairs that are opposed is 2/3 at 4.87 Å and 2/3 at 8.63 Å, lies within 0.1 meV per Mo of it. The gap depends on the order: in r²SCAN+U and on the same k-points, another state, with opposed spins and no net moment, has a gap that is 0.10 eV wider."]}}